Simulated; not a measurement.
{"formula": "Tl2WCl6", "space_group": "I4/mmm", "property": "Bader charges", "method": {"name": "r²SCAN+U+rVV10 (U = 3 eV on W), with Bader's analysis of the density", "program": "our DFT code", "known_error": "In our tests on over 100 crystals, our DFT code's and VASP's mean charges of an element differed by 0.01 e in the median, and by about 0.3 e at most, in perchlorates, where our DFT code's match a calculation with all the electrons."}, "notes": ["A Bader charge is not an oxidation state: in a salt it's usually smaller, and in an alloy it also counts how the atoms share the space.", "Our own script averages the atoms' charges, and gives any maximum of the density on a bond between two like atoms of a non-metal or metalloid to those atoms.", "The values leave out spin–orbit coupling.", "The remaining notes are on the crystal's structure and ground state.", "The magnetic orders were compared without spin–orbit coupling, which is strong on W, and can change which is lowest.", "r²SCAN+U+rVV10 can choose the wrong magnetic order, or give one to a crystal that really has none.", "With a U, an order of the d orbitals can distort a crystal far more than it really does."], "caution": "The crystal's structure or ground state is in some doubt; see the notes after the results.", "values": {"mean_charges_e": {"Tl": 0.8, "W": 2.13, "Cl": -0.62}, "mean_basin_volumes_Å3": {"Tl": 29.7, "W": 12.7, "Cl": 27.2}}, "structure": {"cell": {"a": 6.8, "c": 10.164}, "sites": [["Tl", "4d", 0, 0.5, 0.25], ["W", "2a", 0, 0, 0], ["Cl", "4e", 0, 0, 0.239], ["Cl", "8h", 0.2467, 0.2467, 0]], "relaxed_in": "r²SCAN+U+rVV10 (U = 3 eV on W)", "starting_structure": "a calculated one from the Materials Project"}, "ground_state": {"method": "r²SCAN+U+rVV10", "program": "our DFT code", "energy_above_hull_meV_per_atom": 0, "magnetic_order": "antiferromagnetic"}, "notes_on_the_results": {"notes": ["The remaining notes are on the crystal's structure and ground state.", "The crystal's relaxation began in space group Fm-3m with 9 atoms in the primitive cell, and didn't keep that symmetry.", "The gap in r²SCAN+U+rVV10 may be too narrow, but a U on Mo or W can also open a gap in a crystal that is really a metal."]}, "run_times": {"this_property": ["Our DFT code, r²SCAN+U+rVV10 single point with Bader charges (18 atoms, 108 k-points, spin-polarised): 34 s on 16 vCPUs (AMD EPYC)."]}}